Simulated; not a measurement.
{"formula": "Sr2NiCu3", "space_group": "Fmmm", "property": "orbital make-up of the electronic states", "method": {"name": "r²SCAN, with Löwdin's projections of the states", "program": "our DFT code", "known_error": "In our tests on 61 crystals, our DFT code and VASP agreed within 0.05 eV on a centre and 1 point on a share nine times in ten, but another choice of orbitals often changes a share by 10 to 60% of itself, and typically moves a centre by 0.1 eV, or by 0.3 for an early metal's d and 0.7 for a metal's p."}, "notes": ["Our DFT code projects the states on free atoms' orbitals, made orthogonal by Löwdin's method, and our own script averages over energy, so counts and shares are approximate.", "A shell's centre is the mean energy of the middle 80% of its filled states, over all its element's atoms, and its marks are the means around their 10% and 90% points. Its count includes its share of the bonds, so a formally empty shell has one too.", "Energies are from the Fermi level, and states are counted down to −12 eV. A shell may have gaps between its marks, so its centre is a mean and needn't be a level. Weight in a distant band can pull a mark far out, and the centre too.", "Densities of states are of both spins, and are converged to about 5%, except beside narrow peaks and in dips. Those at the Fermi level are averaged over about 0.1 eV, so beside a steep edge they take in its tail.", "The rest of the states lies in shells that aren't named, such as most elements' outer s, or in no orbital, as between the atoms. Most metals' empty p shells aren't projected on, so their neighbours' counts and shares take in part of that weight.", "The empty d shell of Sr is projected on for the shares, and not for the counts.", "The d shell of Sr is wide enough to take in part of the neighbours' states, so its weight at the Fermi level can be too high."], "values": {"filled_shells": {"Ni 3d": {"electrons_per_atom": 9.1, "centre_eV": -1.18, "lower_mark_eV": -2.6, "upper_mark_eV": -0.7}, "Cu 3d": {"electrons_per_atom": 9.8, "centre_eV": -2.91, "lower_mark_eV": -3.5, "upper_mark_eV": -2.1}}, "states_at_the_fermi_level_per_eV_per_atom": 0.42, "mean_states_per_eV_per_atom_in_ranges_from_the_fermi_level": {"−1.5 to 0 eV": 1.26, "−0.3 to 0 eV": 0.58, "0 to 0.3 eV": 0.34, "0 to 1.5 eV": 0.54}, "shares_at_the_fermi_level_percent": {"Sr 4d": 29, "Ni 3d": 26, "Cu 3d": 11, "the rest": 33}, "states_at_the_fermi_level_per_eV_per_atom_of_its_element": {"Sr 4d": 0.36, "Ni 3d": 0.66, "Cu 3d": 0.095}}, "structure": {"cell": {"a": 8.328, "b": 8.564, "c": 14.409}, "sites": [["Sr", "8f", 0.25, 0.25, 0.25], ["Sr", "8h", 0, 0.2489, 0], ["Ni", "8i", 0, 0, 0.1661], ["Cu", "8i", 0, 0, 0.3307], ["Cu", "16n", 0.2467, 0, 0.0845]], "relaxed_in": "r²SCAN", "starting_structure": "a calculated one from the Alexandria database"}, "ground_state": {"method": "r²SCAN", "program": "our DFT code", "energy_above_hull_meV_per_atom": 70, "magnetic_order": "none"}, "notes_on_the_results": {"notes": ["Within 1.5 eV of the Fermi level the density of states, per eV and atom and averaged over about 0.1 eV, is highest (3.56) at −1.00 eV. It stays above half of that from −1.28 to −0.88 eV. Within 1.5 eV of the Fermi level it is lowest (0.22) at −0.60 eV."]}, "run_times": {"this_property": ["Our DFT code, r²SCAN single point with density of states, 2 runs (12 atoms, 7×7×7 k-mesh, 12×12×12 k-mesh for the density of states): 46 to 95 s each on 16 vCPUs.", "Of these, the runs added for the analysis of the shells (methods run: r²SCAN) used 25 vCPU-minutes.", "Of these, the runs added for the analysis of the Fermi level (methods run: r²SCAN) used 12 vCPU-minutes.", "A calculation may also rest on runs that weren't added for it."]}}